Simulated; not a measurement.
{"formula": "Ca2AgHgF8", "space_group": "P-1", "property": "magnetic ground state among collinear orders", "method": {"name": "r²SCAN", "program": "dft", "known_error": "On insulators without a U in our tests, it told rightly whether a magnet has a net moment or is an antiferromagnet in 124 of 135, missed measured ordered moments by 0.4 μB on average, and gave an order to 9 of 22 that really have none. Its competing phases and elements may have used any of our builds. Put on one zero, their energies agreed within 0.13 meV per atom in nine of ten, but about one magnetic run in fifty ended in another state."}, "notes": ["The moments are spins alone, and a site's is that within a sphere whose radius is about 0.4 of its atom's shortest bond.", "A label such as F2 counts that element's sites, in the structure's order.", "The values with spin–orbit coupling rest on a further run, with no atom moved and the spins started along c. All the others leave it out."], "caution": "Some of these results are doubtful; see the notes after them.", "values": {"magnetic_order": "antiferromagnetic", "kind_of_order_is_decided_in_this_method": false, "net_moment_μB_per_formula_unit": 0.0, "site_moments_μB": {"Ag": [0.58, -0.58], "F2": [0.1, -0.1], "F3": [0.09, -0.09]}, "with_spin_orbit": {"sizes_of_spin_moments_μB": {"Ag": 0.58}}, "without_it_on_the_same_k_points": {"sizes_of_spin_moments_μB": {"Ag": 0.58}}, "list_of_orders": [{"order": "the ground state's order (spins opposed in none of the Ag–Ag pairs at 3.91 Å, all at 5.48 Å and none at 7.81 Å)", "energy_meV_per_magnetic_atom": -0.3}, {"order": "spins opposed in none of the Ag–Ag pairs at 3.91 Å, all at 5.48 Å and all at 7.81 Å", "energy_meV_per_magnetic_atom": -0.3}, {"order": "spins opposed in none of the Ag–Ag pairs at 3.91 Å, none at 5.48 Å and all at 7.81 Å", "energy_meV_per_magnetic_atom": 0.0}, {"order": "parallel spins", "energy_meV_per_magnetic_atom": 0}, {"order": "spins opposed in all of the Ag–Ag pairs at 3.91 Å, none at 5.48 Å and all at 7.81 Å", "energy_meV_per_magnetic_atom": 1.1}]}, "structure": {"cell": {"a": 3.905, "b": 5.478, "c": 7.811, "alpha": 85.84, "beta": 89.82, "gamma": 85.96}, "sites": [["Ag", "1a", 0, 0, 0], ["Ca", "2i", 0.5009, 0.4924, 0.7513], ["Hg", "1b", 0, 0, 0.5], ["F", "2i", 0.0235, 0.2854, 0.2692], ["F", "2i", 0.0375, 0.2256, 0.7697], ["F", "2i", 0.4406, 0.7472, 0.984], ["F", "2i", 0.4819, 0.7426, 0.4857]], "relaxed_in": "r²SCAN", "starting_structure": "a calculated one from the Alexandria database"}, "ground_state": {"method": "r²SCAN", "program": "dft", "energy_above_hull_meV_per_atom": 23}, "notes_on_the_results": {"notes": ["By their coarse meshes of k-points, the list's energies can be several meV off.", "The magnetic order is undecided, since the lowest states are too close to rank with confidence. One of them has a net moment of 1.0 μB per formula unit, and the values are for another. Spins are parallel out to 3.91 Å, and opposed in all of the Ag–Ag pairs at 5.48 Å and in all at 6.50 Å. The spins form alternating (010) layers, 5.5 Å apart.", "This is the lowest state found from ten collinear starts. The list's distances and energies, per Ag, are from rougher runs with fewer k-points, on the structure relaxed from parallel spins. With the full k-points, and relaxed only where that promised a gain, this state lies 0.3 meV per Ag below parallel spins. Relaxing this order promised next to no gain, so its structure is the one to which the parallel start relaxed. The gap depends on the order: in r²SCAN and on the same k-points, another state, with a net moment of 1.0 μB per formula unit, has a gap that is 0.10 eV narrower. The list leaves out further states, from +1.1 up.", "Without a U, the gap in r²SCAN of a compound with moments on an open d shell can be several times too narrow."]}}